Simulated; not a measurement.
{"formula": "TlBr", "space_group": "Pm-3m", "property": "the optical frequencies, with the atoms that move in each", "method": {"name": "lattice dynamics at Γ, starting from the crystal as relaxed in HSE06+D3", "program": "our DFT code", "run_in": "HSE06+D3", "as_run": ["Our DFT code calculated the vibrations at Γ by perturbation theory in HSE06+D3, for the relaxed crystal."], "in_general": "The harmonic frequencies at the zone centre of the primitive cell are calculated in the ground state's own method and magnetic order, for a metal or an insulator. They leave out the longitudinal shift, anharmonicity and the rest of the zone, so they can't show that a crystal is stable. Against 15 or more crystals' measurements, r²SCAN's and HSE06's highest frequency was typically 2 or 3% off, more if soft. Our DFT code gives the force constants, or VASP the forces on displaced atoms, from which our own scripts take them. The scripts impose the crystal's symmetry and the acoustic sum rule, and find the modes."}, "notes": ["Our DFT code calculated the vibrations at Γ by perturbation theory in HSE06+D3, for the relaxed crystal."], "values": {"lowest_optical_vibration_at_Γ_in_cm⁻¹": 44, "highest_vibration_at_Γ_without_the_longitudinal_shift_in_cm⁻¹": 44}, "structure": {"cell": {"a": 3.929}, "sites": [["Tl", "1a", 0, 0, 0], ["Br", "1b", 0.5, 0.5, 0.5]], "relaxed_in": "HSE06+D3", "starting_structure": "a measured one from the Crystallography Open Database"}, "notes_on_the_results": {"notes": ["Optical vibrations at Γ in cm⁻¹: 44 (×3). Its kinetic energy is 72% Br and 28% Tl. In a polar crystal these are the transverse frequencies.", "Each element's frequency in cm⁻¹, if one of its atoms moved in every primitive cell, all in step, with the other atoms held, as a root mean square over sites and directions: Tl 23 and Br 38. That leaves out the forces between an atom and its own copies, the nearest 3.9 Å away, so an atom that moved alone could be far faster. The root mean square of all the frequencies at Γ, with the three acoustic ones as zero, is 31 cm⁻¹."]}, "run_times": {"this_calculation": ["Our DFT code, HSE06+D3 DFPT Γ-point phonons with their ground state (2 atoms, 256 k-points): 62 s on 16 vCPUs (Intel Xeon)."]}}